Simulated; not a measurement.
{"formula": "CaMnNiP2", "space_group": "I-4m2", "property": "relaxed structure and formation energy", "method": {"name": "r²SCAN", "program": "dft", "known_error": "On magnetic metals in our tests, it missed measured formation enthalpies by 0.08 eV per atom and volumes by 2% on average. Its competing phases and elements may have used any of our builds. Put on one zero, their energies agreed within 0.13 meV per atom in nine of ten, but about one magnetic run in fifty ended in another state."}, "notes": ["A learned potential took the relaxation's first steps, and DFT finished it. No distortion of lower symmetry was looked for, except any that an order of spins or orbitals brings, so the crystal may be unstable against one.", "The hull is built from a list of measured and predicted phases of these elements, in the same method. Most of those were relaxed by a learned potential and then loosely by DFT, which in a few left the potential's cell as it was.", "In our tests the cohesive energies of 22 transition metals missed by 0.4 eV per atom on average, and a compound carries its elements' errors in proportion.", "The states at the Fermi level are averaged over about 0.1 eV.", "Our list of phases has no other structure of this formula, so none was compared.", "r²SCAN can give a metal moments that are too large, or that the real one lacks, and can choose the wrong order."], "values": {"formation_energy_eV_per_atom": -0.871, "energy_above_hull_meV_per_atom": 87, "cohesive_energy_eV_per_atom": 4.22, "band_gap_eV": 0.0, "states_at_fermi_level_per_eV_per_atom": 0.44, "unenhanced_sommerfeld_coefficient_mJ_per_K2_per_mol_of_atoms": 1.03, "density_g_per_cm3": 4.7, "volume_Å3_per_atom": 15.24, "magnetic_order": "ferromagnetic", "kind_of_order_is_decided_in_this_method": true, "net_moment_μB_per_formula_unit": 3.41, "dimensions_of_bonding": 3, "is_polar": false, "nearest_neighbours_Å": {"Mn–P": 2.33, "Ni–P": 2.33, "Ca–P": 3.03}, "neighbours": {"Ca": "8 P at 3.03 Å", "Mn": "4 P at 2.33 Å and 4 Ni at 2.77 Å [MnP₄ tetrahedron, angles 107 to 115°]", "Ni": "4 P at 2.33 Å and 4 Mn at 2.77 Å [NiP₄ tetrahedron, angles 107 to 115°]", "P": "2 Mn at 2.33 Å, 2 Ni at 2.33 Å, 1 P at 2.45 Å and 4 Ca at 3.03 Å"}, "shortest_distances_of_other_pairs_Å": {"Ca–Mn": 3.16, "Ca–Ni": 3.16, "Ca–Ca": 3.92, "Mn–Mn": 3.92, "Ni–Ni": 3.92}, "lowest_mixture_of_other_formulas": [{"formula": "CaMn2P2", "space_group": "P-3m1", "share_of_atoms": 0.5, "formation_energy_eV_per_atom": -0.989, "structure_is_from": "the Materials Project"}, {"formula": "CaNi2P2", "space_group": "I4/mmm", "share_of_atoms": 0.5, "formation_energy_eV_per_atom": -0.927, "structure_is_from": "the Materials Project"}], "energy_above_that_mixture_meV_per_atom": 87}, "structure": {"cell": {"a": 3.92, "c": 9.918}, "sites": [["Ca", "2a", 0, 0, 0], ["Mn", "2c", 0, 0.5, 0.25], ["Ni", "2d", 0, 0.5, 0.75], ["P", "4e", 0, 0, 0.3764]], "relaxed_in": "r²SCAN", "before_relaxation": {"source": "a calculated one from the Alexandria database", "space_group": "I-4m2", "cell": {"a": 3.751, "c": 11.085}, "sites": [["Ca", "2a", 0, 0, 0], ["Mn", "2c", 0, 0.5, 0.25], ["Ni", "2d", 0, 0.5, 0.75], ["P", "4e", 0, 0, 0.3596]]}}, "notes_on_the_results": {"notes": ["Through its 8 P, Ca shares faces with 4 Ca, edges with 4 Ca, 4 Mn and 4 Ni, and corners with 8 Mn and 8 Ni. Through its 4 P, Mn shares edges with 4 Ca and 4 Ni, and corners with 8 Ca and 4 Mn (Mn–P–Mn 115°). Through its 4 P, Ni shares edges with 4 Ca and 4 Mn, and corners with 8 Ca and 4 Ni (Ni–P–Ni 115°).", "The formation energy is relative to fcc Ca, antiferromagnetic δ-Mn (lower in r²SCAN than its usual form), ferromagnetic fcc Ni and black P (measured enthalpies usually start from red P or else from white P, which lies higher)."]}, "run_times": {"relaxation_and_ground_state": ["The learned potential PET-OMat, first guess at the structure, which DFT may not use (5 atoms): 9 s on 4 vCPUs (AMD EPYC).", "r²SCAN single point, 10 runs (spin-polarised): from 7 s (5 atoms, 147 k-points) to 27 s (10 atoms, 288 k-points, light settings) on 4 vCPUs (AMD EPYC), summing to 2.6 min.", "r²SCAN single point, 4 runs (spin-polarised): from 14 s (20 atoms, 144 k-points, light settings) to 16 s (10 atoms, 600 k-points) on 16 vCPUs (AMD EPYC), summing to 60 s.", "r²SCAN relaxation, 2 runs (5 atoms, 512 k-points, spin-polarised): 16 s (2 steps) and 28 s (10 steps) on 4 vCPUs (AMD EPYC).", "r²SCAN relaxation, 2 runs (10 atoms, spin-polarised, 6 steps): 19 s (300 k-points) and 20 s (256 k-points) on 16 vCPUs (AMD EPYC).", "r²SCAN single point with band energies (5 atoms, 1,200 k-points, bands at 284 k-points, spin-polarised): 13 s on 16 vCPUs (AMD EPYC).", "Together these used 44 vCPU-minutes."]}}